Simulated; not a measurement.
{"formula": "SrSnV2O8", "space_group": "C2/c", "property": "point defect", "of": {"defect": "Sn on Sr's site"}, "method": {"name": "r²SCAN supercell at one k-point, searched from several starting structures in PBEsol, relaxed in VASP, given its energies by single points in our DFT code, corrected for its size, and set against HSE06's band edges", "program": "VASP 6.6.1 for the supercells' structures, with our DFT code for their energies, our DFT code for the band edges and the permittivity, and pydefect 0.10.1 for the correction", "known_error": "This sort of defect wasn't checked systematically, but donors' levels deeper than 0.1 eV were 0.4 eV from measured ones on average, and anion vacancies' 0.6 eV; formation energies were 0.5 eV off for Schottky and Frenkel pairs, nearly all in halides, and a like calculation of neutral oxygen vacancies was 0.8 eV off. All those tests but the oxygen vacancies' had VASP's energies for the supercells, and not our DFT code's. The cells weren't relaxed again in our DFT code, which would usually change the energies only slightly. A capture's relaxation and emission peak are more sensitive to that."}, "notes": ["Charges from +2 to −2 were calculated, in a supercell of 96 atoms whose images lie 10.3 Å apart. There, at one mean-value k-point, away from Γ, VASP relaxed 19 defect structures with PBEsol, and then, with r²SCAN, the best at each charge that the defect held. A relaxation stops, often at its first step in the second functional, once it is predicted to gain under 4 meV more in the first or 8 meV in the second, and that gain is counted. One that runs out of steps may have up to 50 meV left. The size correction (after Kumagai and Oba) uses a static permittivity of 7.3 to 10.4 by axis.", "Only the nearest neighbours are listed, so longer bonds may be left out. In such a compound of V, HSE06's gap may be too wide as well as too narrow, and the levels' depths err with it. The edges' error also passes into the formation energies of charged states, and of those with a shallow or localised carrier.", "The remaining notes are on the crystal's structure and ground state.", "In our tests on thirteen oxides of pentavalent V, the gap in r²SCAN was from 13% narrower than the measured one to 30% wider, and more often wider."], "caution": "Some of these results are doubtful; see the notes after them.", "values": {"host_band_gap_eV": 4.86, "stable_charges": [2, 0], "further_charges_may_be_stable": true, "transition_levels": [{"charges": "+2/0", "above_valence_band_eV": 2.45, "below_conduction_band_eV": 2.4}], "formation_energy_with_fermi_level_at_valence_band_top_eV": {"+2": -3.51, "+1": -0.68, "0": 1.4}, "formation_energy_with_fermi_level_in_mid_gap_eV": 1.35, "growth_for_these_energies": {"favours_the_defect": "most", "chemical_potentials_from_elements_at_0_K_eV": {"Sn": -2.03, "Sr": -6.08}, "in_equilibrium_with": ["solid SnO₂ from the Materials Project", "solid SrV₄O₁₀ from the Materials Project"]}, "opposite_growth": {"chemical_potentials_from_elements_at_0_K_eV": {"Sn": -3.41, "Sr": -6.75}, "in_equilibrium_with": ["O₂ gas at 1000 K and 1 bar", "solid Sr₂V₂O₇ from the Materials Project"], "adds_to_formation_energy_eV": 0.71}, "capture_of_a_carrier": {"charge_before": 1, "captures": "electron", "zero_phonon_line_eV": 2.78, "relaxation_energy_eV": 1.26, "mean_phonon_energy_meV": 45, "huang_rhys_factor": null, "classical_barrier_to_nonradiative_capture_eV": 0.46, "emission_peak_if_radiative_eV": 1.52, "emission_width_at_300_K_eV": 0.67}}, "structure": {"cell": {"a": 16.718, "b": 5.669, "c": 8.583, "beta": 118.91}, "sites": [["Sr", "4e", 0, 0.6724, 0.25], ["Sn", "4c", 0.25, 0.25, 0], ["V", "8f", 0.1404, 0.2327, 0.2611], ["O", "8f", 0.0396, 0.2804, 0.087], ["O", "8f", 0.1375, 0.0408, 0.8557], ["O", "8f", 0.1589, 0.4722, 0.4033], ["O", "8f", 0.2254, 0.2254, 0.2083]], "relaxed_in": "r²SCAN", "starting_structure": "a guess, made by putting other elements into another crystal's structure, and relaxing or resizing it with learned potentials"}, "ground_state": {"method": "r²SCAN", "program": "our DFT code", "energy_above_hull_meV_per_atom": 0, "magnetic_order": "none"}, "notes_on_the_results": {"notes": ["Aligned by the mean electrostatic potential, HSE06's valence-band top lies 0.72 eV below r²SCAN's, and its conduction-band bottom 0.49 eV above r²SCAN's, whose gap is 3.65 eV with the supercell's settings. These values leave out spin–orbit coupling, which hardly changes the ground state's gap. Unless it is said below, a deep level stays put while those edges move, so its depth changes by that edge's shift.", "The formation energies and levels are from single points in our DFT code with r²SCAN, at the same k-point, on the structures that VASP relaxed: the perfect cell's and the defect's at charges of +2, +1, 0, −1 and −2. The elements' energies are our DFT code's too, as the chemical potentials are. The structures, the spins, the orbitals that decide which states count and the relaxation that follows a capture are VASP's. So are r²SCAN's own gap and band edges above, and the energy by which the perfect crystal traps a carrier, which therefore compares only roughly with the energies here.", "The level (+2/0) takes more than one electron at once (negative U), and there the charge +1 lies 0.38 eV higher. It isn't clear whether one of its orbitals shifts with a band edge from r²SCAN to HSE06, which leaves its level (−1/−2) unsettled.", "At a charge of +2, it has 6 O at 2.08 to 2.15 Å, where Sr had 8 O at 2.59 to 2.87 Å (of which 2 O are now 3.60 Å away), and lies 0.3 Å off the site. At a charge of 0, it has 6 O at 2.28 to 2.75 Å, where Sr had 8 O at 2.59 to 2.87 Å (of which 2 O are now 3.05 to 3.19 Å away), and lies 0.3 Å off the site. At a charge of −1, with one unpaired electron and 50% of the atoms' spin on one V, it has 5 O at 2.14 to 2.79 Å, where Sr had 8 O at 2.59 to 2.87 Å (of which 3 O are now 2.98 to 3.28 Å away), and lies 0.4 Å off the site. At a charge of −2, it has 5 O at 2.18 to 2.82 Å, where Sr had 8 O at 2.59 to 2.87 Å (of which 3 O are now 3.03 to 3.52 Å away), and lies 0.5 Å off the site.", "At a charge of +1 the defect can capture an electron from the conduction-band bottom, which frees 2.78 eV. The atoms then move, by 8.6 amu^½ Å in mass-weighted distance, and give 1.26 eV to phonons, so the emission peaks at 1.52 eV. Of that relaxation, 0.25 eV is the correction for the cell's size, mostly for the ions' polarisation beyond it. The motion and its forces are only those within the cell. By the forces that set off that motion, the phonons' mean energy is 45 meV, and so the Huang–Rhys factor is 28. That makes the band 0.56 eV wide at half its height in the cold, and 0.67 eV at 300 K. The two states' parabolas cross 0.46 eV up, which is the classical barrier to capture without light. Any error in HSE06's gap passes into these energies. This capture is at the level (+1/0), 2.07 eV above the valence-band top and 2.78 eV below the conduction-band bottom. That isn't among the levels above, since the state at a charge of +1 misses being stable by 0.38 eV where it comes nearest. In that state, with one unpaired electron and 35% of the atoms' spin on one Sn, it has 6 O at 2.23 to 2.33 Å, where Sr had 8 O at 2.59 to 2.87 Å (of which 2 O are now 3.49 Å away), and lies 0.3 Å off the site. Stiff modes rule the phonons' mean energy, and far softer ones the atoms' motion, so that Huang–Rhys factor can't be trusted. The electron is taken from its band's edge, though by this method it first traps itself in this crystal, by 0.58 eV, which would lower the zero-phonon line by as much. In our tests in GaN, this method's emission peaks were 0.15 to 0.9 eV too low.", "At a charge of −1, but for the move of the conduction-band bottom to HSE06's, electrons are bound hardly more deeply than in the perfect crystal, if at all, and may lie on the host. So that charge isn't counted. Whether a charge more negative than 0 is stable isn't known, since that turns on an energy that this method can't give.", "These numbers aren't settled, and are only for information. With the Fermi level at the valence-band top, the formation energy came out at 5.81 eV at a charge of −1 and 10.53 eV at −2. Counted from the valence-band top, the runs put the level (0/−1) at 4.41 eV and the level (−1/−2) at 4.72 eV.", "O₂ is taken as no richer than at 1000 K and 1 bar, and all else is at 0 K. With the Fermi level less than 1.75 eV above the valence-band top its energy is below zero, so it would form until it had pushed the Fermi level back."]}, "run_times": {"this_property": ["Our DFT code, HSE06 single point with band energies (24 atoms, 16 k-points, bands at 2 k-points): 61 s on 16 vCPUs (Intel Xeon).", "Our DFT code, r²SCAN single point with band energies (24 atoms, 60 k-points, bands at 4 k-points): 9 s on 16 vCPUs (Intel Xeon).", "Our DFT code, r²SCAN DFPT Γ-point phonons, permittivity and Born charges with their ground state (24 atoms, 24 k-points, further k-points of its own for the field's response): 54 s on 16 vCPUs (Intel Xeon).", "pydefect, finite-size charge corrections, 19 runs: 2 to 4 s each on 4 vCPUs (AMD EPYC), summing to 50 s.", "Our DFT code, r²SCAN single point, 6 runs (96 atoms, 1 k-point): from 66 s to 3.5 min (spin-polarised, charged cell) on 4 vCPUs (Intel Xeon), summing to 11 min.", "Its runs, timed or not, include those on the perfect crystal, and any on an element, but not those behind its hull of competing phases."]}}